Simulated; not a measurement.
{"formula": "BaCaMgAsP", "space_group": "Cmc2_1", "property": "point defect", "of": {"defect": "La on Ba's site"}, "method": {"name": "r²SCAN+rVV10 supercell at one k-point, searched from several starting structures in PBEsol, corrected for its size, and set against HSE06's band edges", "program": "VASP 6.6.1, with our DFT code for the band edges and the permittivity, and pydefect 0.10.1 for the correction"}, "notes": ["Charges from +1 to −1 were calculated, in a supercell of 50 atoms whose images lie 11.3 Å apart. There, at one mean-value k-point, away from Γ, VASP relaxed ten defect structures with PBEsol, and then, with r²SCAN+rVV10, the best at each charge that the defect held. A relaxation stops, often at its first step in the second functional, once it is predicted to gain under 4 meV more in the first or 8 meV in the second, and that gain is counted. One that runs out of steps may have up to 50 meV left. The size correction (after Kumagai and Oba) uses a static permittivity of 14.7 to 17.4 by axis.", "Only the nearest neighbours are listed, so longer bonds may be left out."], "caution": "Some of these results are doubtful; see the notes after them.", "values": {"host_band_gap_eV": 1.31, "stable_charges": [1, 0], "further_charges_may_be_stable": true, "transition_levels": [{"charges": "+1/0", "above_valence_band_eV": 1.29, "below_conduction_band_eV": 0.02, "kind": "shallow donor"}], "formation_energy_with_fermi_level_at_valence_band_top_eV": {"+1": -0.53, "0": 0.77}, "formation_energy_with_fermi_level_in_mid_gap_eV": 0.13, "growth_for_these_energies": {"favours_the_defect": "most", "chemical_potentials_from_elements_at_0_K_eV": {"La": -1.04, "Ba": -0.67}, "in_equilibrium_with": ["solid BaCaMgP₂ from OQMD", "solid Ba₂Mg₁₇ from the Materials Project", "solid LaP from the Materials Project", "solid Ca₃LaP₃ from Alexandria", "solid CaMg₂P₂ (structure by analogy)"]}}, "structure": {"cell": {"a": 4.394, "b": 17.381, "c": 7.118}, "sites": [["Ba", "4a", 0, 0.2018, 0], ["Ca", "4a", 0, 0.0287, 0.309], ["Mg", "4a", 0, 0.4066, 0.1412], ["As", "4a", 0, 0.4443, 0.5171], ["P", "4a", 0, 0.1613, 0.5511]], "relaxed_in": "r²SCAN+rVV10", "starting_structure": "a calculated one from the Open Quantum Materials Database"}, "ground_state": {"method": "r²SCAN+rVV10", "program": "our DFT code", "energy_above_hull_meV_per_atom": 4, "magnetic_order": "none"}, "notes_on_the_results": {"notes": ["Aligned by the mean electrostatic potential, HSE06's valence-band top lies 0.21 eV below r²SCAN+rVV10's, and its conduction-band bottom 0.11 eV above r²SCAN+rVV10's, whose gap is 1.00 eV with the supercell's settings. Unless it is said below, a deep level stays put while those edges move, so its depth changes by that edge's shift.", "The level (+1/0) is shallow: no deeper state of its electron was found by a search that began in PBEsol, and a hydrogen-like model with a calculated band mass of 0.36 free-electron masses binds it by roughly 0.019 eV.", "At a charge of +1, it has 3 P at 2.97 to 3.13 Å, 2 As at 3.21 Å, 3 Mg at 3.74 to 3.77 Å and 1 Ca at 3.75 Å, where Ba had 3 P at 3.26 Å, 2 As at 3.36 Å, 3 Mg at 3.70 to 3.86 Å and 1 Ca at 3.73 Å.", "These energies put the crystal 4 meV per atom above its competing phases of other formulas, which is within the functional's error, so it is taken as level with them, which narrows the chemical potentials' range or fixes them.", "Where La has a partly filled d or f shell, its levels are less sure, since r²SCAN misplaces such a shell. At a charge of −1 the extra electrons spread widely from each of the search's usual starting structures that settled in PBEsol, whose conduction band lies too low. So four distorted starting structures were relaxed again at a k-point where that band lies 0.25 eV higher. None gave a settled structure with those electrons localised in the gap. A DX centre isn't ruled out.", "With the Fermi level less than 0.53 eV above the valence-band top its energy is below zero, so it would form until it had pushed the Fermi level back.", "The remaining notes are on the crystal's structure and ground state.", "At its size, the gap in r²SCAN+rVV10 is typically 20 to 40% too narrow, by our tests, and can be under half the real one."], "on_the_method": {"known_error": "Twenty donors' levels were 0.15 eV from measured ones on average, but the seven deeper than 0.1 eV were 0.4 off and the worst 1.4; formation energies were 0.5 eV off for Schottky and Frenkel pairs, nearly all in halides, and a like calculation of neutral oxygen vacancies was 0.8 eV off."}}, "run_times": {"this_property": ["Our DFT code, r²SCAN single point, 2 runs (10 atoms): 15 s (40 k-points) and 27 s (162 k-points) on 4 vCPUs (AMD EPYC).", "Our DFT code, r²SCAN single point with band energies, 2 runs (10 atoms, 40 k-points): 12 s (bands at 8 k-points) and 29 s (bands at 63 k-points) on 4 vCPUs (AMD EPYC).", "Our DFT code, HSE06 single point with band energies (10 atoms, 48 k-points, bands at 2 k-points): 2.2 min on 16 vCPUs (Intel Xeon).", "Our DFT code, r²SCAN single point with band energies (10 atoms, 80 k-points, bands at 4 k-points): 15 s on 4 vCPUs (Intel Xeon).", "Our DFT code, r²SCAN DFPT Γ-point phonons, permittivity and Born charges with their ground state (10 atoms, 120 k-points, further k-points of its own for the field's response): 2.9 min on 16 vCPUs (Intel Xeon).", "pydefect, finite-size charge corrections, 9 runs: 2 to 3 s each on 4 vCPUs, summing to 22 s.", "Its runs, timed or not, include those on the perfect crystal, and any on an element, but not those behind its hull of competing phases."]}}